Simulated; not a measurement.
{"formula": "LaY(AsO4)2", "space_group": "I-4", "property": "surface energy and band edges", "of": {"face": "(1 0 1)", "terminations": ["Y, with O at 0.19 Å beneath it as cut", "La, with O at 0.13 Å beneath it as cut"]}, "method": {"name": "r²SCAN on a slab, with HSE06 for the band edges that are marked so", "program": "dft", "known_error": "In our tests on ten faces, ionisation energies were on average 0.4 eV off in HSE06 and 0.8 in r²SCAN, and up to 1.1 and 1.7 too low (MgO), and seven faces' affinities 0.3 and 0.4 eV off on average, and up to 0.9 and 1.2; the surface energy is untested."}, "notes": ["The band edges are the crystal's own, and leave out the face's states in the gap, which either side may hold.", "The cut breaks 9.3 La–O (2.47 to 2.52 Å) and 9.3 Y–O (2.38 to 2.44 Å) bonds per nm², for the two new faces together.", "The slab's two sides differ, so its energy and stress are their means, and any pair of numbers is in the order of the terminations.", "The slab is bare and stoichiometric. A learned potential (PET-OMat) chose its cut and starting positions, from which r²SCAN relaxed it, with its middle held. A reconstruction may have been missed.", "The remaining notes are on the crystal's structure and ground state.", "The gap in r²SCAN is typically 20 to 30% too narrow, by our tests."], "caution": "Some of these results are doubtful; see the notes after them.", "structure": {"cell": {"a": 5.094, "c": 11.561}, "sites": [["La", "2a", 0, 0, 0], ["Y", "2c", 0, 0.5, 0.25], ["As", "2b", 0, 0, 0.5], ["As", "2d", 0, 0.5, 0.75], ["O", "8g", 0.129, 0.2477, 0.4199], ["O", "8g", 0.147, 0.7465, 0.8245]], "relaxed_in": "r²SCAN", "starting_structure": "a calculated one from the Alexandria database", "slab": {"atoms": 60, "thickness_A": 23.3, "surface_cell": {"a": 5.09, "b": 6.81, "gamma": 112.0}}}, "values": {"mean_surface_energy_J_per_m2": 1.06, "ionisation_energy_eV": [6.64, 5.42], "electron_affinity_eV": [1.75, 0.53], "ionisation_energy_hse06_eV": [7.47, 6.19], "electron_affinity_hse06_eV": [1.34, 0.07], "filled_surface_states_above_valence_top_eV": 0.37, "empty_surface_states_below_conduction_bottom_eV": 0.27, "mean_tensile_surface_stress_averaged_over_directions_N_per_m": 1.0, "outer_atoms_move_out_from_slab_middle_A": [{"Y": -0.34}, {"La": -0.19}]}, "ground_state": {"method": "r²SCAN", "program": "dft", "energy_above_hull_meV_per_atom": 24, "magnetic_order": "none"}, "notes_on_the_results": {"notes": ["The lowest of the face's empty states lies only 0.80 eV under the lower of the two vacuum levels. If it's on that side, it may reach well outside the face."]}, "run_times": {"this_property": ["The learned potential PET-OMat, first guess at the structure, which DFT may not use (12 atoms): 10 s on 4 vCPUs (AMD EPYC).", "The learned potential PET-OMat, screening and relaxations of candidate slabs, 3 runs (at most 128 atoms): from 2.0 min (1 face) to 10 min (13 faces) on 16 vCPUs (AMD EPYC), summing to 16 min.", "r²SCAN single point, 8 runs: from 18 s (12 atoms, 80 k-points) to 82 s (36 atoms, 16 k-points, cell with vacuum) on 4 vCPUs (Intel Xeon), summing to 5.1 min.", "r²SCAN single point, 7 runs (cell with vacuum): from 12 s (36 atoms, 12 k-points) to 69 s (72 atoms, 9 k-points) on 16 vCPUs, summing to 3.5 min.", "r²SCAN relaxation in a fixed cell, 6 runs (cell with vacuum): from 8 s (24 atoms, 16 k-points, 5 steps) to 1.9 min (48 atoms, 9 k-points, 10 steps) on 16 vCPUs, summing to 5.6 min.", "r²SCAN single point with band energies, 3 runs (cell with vacuum): from 36 s (60 atoms, 12 k-points, bands at 29 k-points) to 1.9 min (72 atoms, 9 k-points, bands at 20 k-points) on 16 vCPUs, summing to 3.6 min.", "r²SCAN single point with band energies, 2 runs (12 atoms, bands at 1 k-point): 7 s (32 k-points) and 10 s (4×4×4 k-mesh) on 4 vCPUs (Intel Xeon).", "HSE06 single point with band energies (12 atoms, 32 k-points, bands at 3 k-points): 9 s on 16 vCPUs (Intel Xeon).", "HSE06 single point, 3 runs (cell with vacuum): from 20 s (48 atoms, 4 k-points) to 62 s (36 atoms, 6 k-points) on 16 vCPUs, summing to 2.0 min.", "Together these used 8.5 vCPU-hours.", "These runs were for 3 cuts of its faces together."]}}